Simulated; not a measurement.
{"formula": "CdGe0.875Si0.125P2", "space_group": "I-42d", "property": "random alloy", "of": {"alloy": "CdGe1-xSixP2", "x": 0.125}, "method": {"name": "r²SCAN on a special quasirandom cell of 128 atoms, at 0 K and without the entropy of mixing; the gap is HSE06's without spin–orbit coupling, self-consistent on one k-point, plus what a dense mesh adds in the end members, and with degenerate band edges averaged", "program": "The DFT code, and icet 4.0 for the arrangement", "known_error": "In our tests on 14 alloys of tetrahedral semiconductors, the gap (with spin–orbit coupling, where that was calculated) was on average 0.2 eV narrower than the measured one (mostly at low temperature); and six alloys' interaction parameters lay on average 0.03 eV from those fitted to phase diagrams, usually above."}, "notes": ["In our tests two codes' mixing energies differed by up to 1.3 meV per atom, which here would be 0.05 eV in the interaction parameter.", "The cell holds only 4 Si atoms, so it is a rough stand-in for a random alloy, above all for the bowing.", "The distances are means over each shared site's 4 nearest atoms.", "The formation energy is relative to hcp Cd, diamond Ge, diamond Si and black P (measured enthalpies usually start from red P or else from white P, which lies higher).", "Coordinates of k are in the reciprocal axes of the conventional cell."], "structure": {"cell": {"a": 5.752, "c": 10.786}, "sites": [["Cd", "4a", 0, 0, 0], [{"Ge": 0.875, "Si": 0.125}, "4b", 0, 0, 0.5], ["P", "8d", 0.2851, 0.25, 0.125]], "relaxed_in": "r²SCAN", "starting_structure": "one between the relaxed CdGeP2 and CdSiP2, both begun in the structure of CdGeP2, which is a measured one from the Crystallography Open Database"}, "values": {"band_gap_eV": 1.79, "band_gap_with_spin_orbit_eV": 1.79, "gap_type": "direct", "valence_top_at": "Γ", "conduction_bottom_at": "Γ", "gaps_to_the_conduction_edge_at_other_points_eV": {"zone-boundary point k = (0.5, 0.5, 0)": 2.02}, "bowing_at_this_x_eV": 0.26, "end_members_gaps_in_this_structure_eV": {"CdGeP2": 1.67, "CdSiP2": 2.01}, "mixing_energy_meV_per_atom": 0.5, "interaction_parameter_eV_per_shared_site": 0.018, "formation_energy_eV_per_atom": -0.185, "density_g_per_cm3": 4.49, "volume_Å3_per_atom": 22.3, "volume_above_vegards_law_percent": 0.0, "mean_nearest_neighbour_distances_Å": {"Ge–P": 2.34, "Si–P": 2.27}}, "ground_state": {"method": "r²SCAN", "program": "dft", "energy_above_hull_meV_per_atom": 0}, "notes_on_the_results": {"notes": ["Two conduction states at Γ cross in this series. One is zinc blende's s-like state, which is the lower of the two in CdGeP2. The cations' order folds the other to Γ from zinc blende's zone boundary, and it's the lower in CdSiP2, whose least gap needn't be at Γ. This cell's edge is the s-like one, by an unfolding of its semilocal levels onto zinc blende, with the shift that HSE06 gives them in the end members. The bowing is taken between the end members' HSE06 gaps to that same state, which are 1.67 eV in CdGeP2 and 2.86 in CdSiP2.", "The structure is the supercell's average, in CdGeP2's symmetry, and the atoms lie up to 0.08 Å from its sites. A learned potential took the relaxation's first steps, and DFT finished it."]}, "run_times": {"this_property": ["r²SCAN single point, 3 runs (8 atoms): from 6 s (75 k-points, spin-polarised) to 13 s (128 k-points) on 4 vCPUs (AMD EPYC), summing to 25 s.", "r²SCAN relaxation (8 atoms, 75 k-points, 4 steps): 6 s on 4 vCPUs (AMD EPYC).", "r²SCAN single point with band energies, 2 runs (8 atoms, 75 k-points): 4 s (bands at 3 k-points) and 6 s (bands at 38 k-points) on 4 vCPUs (AMD EPYC).", "The learned potential PET-MAD, first guess at the structure, which DFT may not use (8 atoms): 18 s on 4 vCPUs (AMD EPYC).", "r²SCAN single point, 3 runs (8 atoms): from 7 s (75 k-points, spin-polarised) to 9 s (245 k-points) on 4 vCPUs (AMD EPYC), summing to 24 s.", "r²SCAN relaxation (8 atoms, 75 k-points, 4 steps): 8 s on 4 vCPUs (AMD EPYC).", "r²SCAN relaxation (128 atoms, 2×2×2 k-mesh, 4 steps): 3.1 min on 16 vCPUs (AMD EPYC).", "r²SCAN single point with band energies, 4 runs (8 atoms): from 4 s (16 k-points, bands at 4 k-points) to 9 s (75 k-points, bands at 38 k-points) on 4 vCPUs (AMD EPYC), summing to 25 s.", "r²SCAN single point with band energies (128 atoms, 1 k-point, bands at 2 k-points): 37 s on 16 vCPUs (AMD EPYC).", "The learned potential PET-MAD, relaxations of the shaken end members, with the choice of their supercell (128 atoms): 70 s on 4 vCPUs (Intel Xeon).", "HSE06 single point with band energies, 4 runs (8 atoms, bands at 4 k-points): from 17 s (75 k-points) to 19 s (16 k-points) on 16 vCPUs (AMD EPYC), summing to 72 s.", "icet and the learned potential PET-MAD, search for a special quasirandom structure, and its relaxation to start DFT from (128 atoms): 52 s on 4 vCPUs (Intel Xeon).", "r²SCAN+SOC single point with band energies, 2 runs (8 atoms, 16 k-points, bands at 4 k-points): 9 to 13 s each on 4 vCPUs (AMD EPYC).", "HSE06 single point with unfolded bands (128 atoms, 1 k-point, bands at 2 k-points): 39 min on 32 vCPUs (AMD EPYC).", "HSE06 single point with unfolded bands, 2 runs (8 atoms, 16 k-points, bands at 2 k-points): 1.9 to 2.0 min each on 16 vCPUs (Intel Xeon).", "r²SCAN single point with unfolded bands, 3 runs (bands at 2 k-points): from 7 s (8 atoms, 16 k-points) to 3.6 min (128 atoms, 1 k-point) on 16 vCPUs (Intel Xeon), summing to 3.9 min.", "Together these used 24 vCPU-hours.", "Its runs, timed or not, include those on its pure end members."]}}